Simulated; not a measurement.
{"material": "Si₀.₃₇₅Ge₀.₅₉₃₇₅Sn₀.₀₃₁₂₅/Si₀.₅₆₂₅Ge₀.₄₃₇₅ on Si₀.₅Ge₀.₅(001)", "family": "junctions of silicon, germanium and tin", "design": {"substrate": "Si0.5Ge0.5", "face": "001", "first": "Si0.375Ge0.59375Sn0.03125", "second": "Si0.5625Ge0.4375"}, "junction": "Si₀.₃₇₅Ge₀.₅₉₃₇₅Sn₀.₀₃₁₂₅/Si₀.₅₆₂₅Ge₀.₄₃₇₅ on Si₀.₅Ge₀.₅(001)", "substrate": "Si0.5Ge0.5", "face": "001", "method": "VASP. Each layer is strained to the substrate's lattice and relaxed in r²SCAN+rVV10. Its band edges are HSE06's, plus the shift that spin–orbit coupling gives the valence edge in r²SCAN. A superlattice of the two, relaxed in r²SCAN, lines them up. An alloy's conduction edge is the centre of its lowest unfolded valley. Its valence edge comes from the centre of its cell's three top levels, split again by the standard three-band formula, with its parents' calculated splitting under this strain and the cell's own strength of spin–orbit coupling.", "check_against_measurements": {"summary": "Against 19 measured junctions on (001), the barrier for holes missed by 0.10 eV on average, which passed narrowly. Most were measured by only one laboratory each, 17 have pure silicon as one side, and only three differ in tin, by up to 10%. The four barriers for electrons all join silicon to alloys with at most 35% germanium, so those in germanium-rich or tin alloys are unchecked, as are junctions of germanium with its tin alloys, the (110) face and the gaps.", "properties": {"barrier for holes": {"bar": "met", "least_change_taken_as_resolved": "0.2 eV"}, "barrier for electrons": {"bar": "missed, with only four measured junctions against the six needed, though those were 0.05 eV off on average", "least_change_taken_as_resolved": "0.2 eV"}}}, "limits": "The atoms are at rest and the interfaces abrupt. Each layer is taken as coherent and uniform, whether or not it could be grown so. This method's gaps are mostly too small, by up to about 0.3 eV in cubic III–V compounds, 0.5 in cubic II–VI ones and 0.9 in ZnO, so it can close a narrow gap that is really open. Against the centre of the top levels in cells of 256 atoms, in r²SCAN without spin–orbit coupling, an alloy's valence edge was mostly within 0.04 eV, but up to 0.12 too low in alloys of very unlike anions, whose highest, partly localised level lay up to 0.18 above it. The small cell also mixes the valleys, so the conduction edge can lie 0.3 eV above the cell's lowest level, and is then uncertain by about 0.1.", "definition": "A barrier is the step in energy that a carrier meets in passing from the first layer into the second, as the mean of the superlattice's two interfaces. For electrons it is the second layer's conduction edge less the first's, and for holes the first layer's valence edge less the second's.", "barriers_eV": {"HSE06": {"electrons": -0.131, "holes": 0.223}, "HSE06 with spin–orbit coupling": {"electrons": -0.131, "holes": 0.256}}, "alignment_as_calculated": "of type II, with electrons in the second layer and holes in the first, whose edges lie 0.70 eV apart, though its smaller barrier is near enough to zero for the method's error to change the type", "first_layer": {"material": "Si0.375Ge0.59375Sn0.03125", "cell": "one special quasirandom structure of 32 atoms", "unstrained_a_by_Vegards_law_A": 5.596, "mean_strain_in_plane_percent": -0.98, "strain_along_growth_axis_percent": 0.52, "mean_tensile_stress_in_plane_GPa": -1.4, "mean_bond_lengths_A": {"Ge–Ge": 2.435, "Ge–Sn": 2.553, "Si–Ge": 2.392, "Si–Si": 2.365, "Si–Sn": 2.508}, "band_gap_eV": {"HSE06": 0.907, "HSE06 with spin–orbit coupling": 0.831}, "HSE06_valleys_above_conduction_edge_eV": {"Δ": [0.0, 0.0, 0.1], "X": [0.1, 0.1, 0.18], "L": [0.33, 0.31, 0.32, 0.31], "Γ": [1.1]}, "splitting_of_top_two_valence_bands_from_its_parents_under_this_strain_eV": 0.074, "small_cells_own_highest_level_above_the_valence_edge_eV": 0.002, "structure_before_relaxing": {"cell_A": [[7.836, 0.0, 0.0], [0.0, 7.836, 0.0], [0.0, 0.0, 11.296]], "symbols": ["Si", "Si", "Si", "Ge", "Ge", "Ge", "Si", "Ge", "Si", "Ge", "Ge", "Ge", "Si", "Ge", "Ge", "Ge", "Ge", "Si", "Si", "Si", "Ge", "Si", "Sn", "Ge", "Si", "Si", "Ge", "Ge", "Ge", "Ge", "Ge", "Ge"], "positions_A": [[0.0, 0.0, 0.706], [1.959, 0.0, 2.118], [1.959, 1.959, 3.53], [0.0, 1.959, 4.942], [0.0, 0.0, 6.354], [1.959, 0.0, 7.766], [1.959, 1.959, 9.178], [0.0, 1.959, 10.59], [0.0, 3.918, 0.706], [1.959, 3.918, 2.118], [1.959, 5.877, 3.53], [0.0, 5.877, 4.942], [0.0, 3.918, 6.354], [1.959, 3.918, 7.766], [1.959, 5.877, 9.178], [0.0, 5.877, 10.59], [3.918, 0.0, 0.706], [5.877, 0.0, 2.118], [5.877, 1.959, 3.53], [3.918, 1.959, 4.942], [3.918, 0.0, 6.354], [5.877, 0.0, 7.766], [5.877, 1.959, 9.178], [3.918, 1.959, 10.59], [3.918, 3.918, 0.706], [5.877, 3.918, 2.118], [5.877, 5.877, 3.53], [3.918, 5.877, 4.942], [3.918, 3.918, 6.354], [5.877, 3.918, 7.766], [5.877, 5.877, 9.178], [3.918, 5.877, 10.59]]}, "structure_after_relaxing": {"cell_A": [[7.836, 0.0, 0.0], [0.0, 7.836, 0.0], [0.0, 0.0, 11.251]], "symbols": ["Si", "Si", "Si", "Ge", "Ge", "Ge", "Si", "Ge", "Si", "Ge", "Ge", "Ge", "Si", "Ge", "Ge", "Ge", "Ge", "Si", "Si", "Si", "Ge", "Si", "Sn", "Ge", "Si", "Si", "Ge", "Ge", "Ge", "Ge", "Ge", "Ge"], "positions_A": [[0.015, 0.003, 0.779], [1.933, 0.018, 2.14], [1.975, 1.94, 3.509], [-0.006, 1.979, 4.881], [-0.008, -0.006, 6.316], [1.962, 0.033, 7.765], [1.95, 1.967, 9.178], [0.102, 1.954, 10.662], [-0.01, 3.917, 0.753], [1.963, 3.906, 2.115], [1.952, 5.903, 3.483], [0.017, 5.852, 4.909], [0.02, 3.918, 6.287], [1.931, 3.882, 7.734], [1.954, 5.867, 9.162], [-0.008, 5.884, 10.614], [3.902, -0.003, 0.774], [5.902, 0.033, 2.119], [5.86, 1.965, 3.484], [3.924, 1.95, 4.853], [3.925, 0.022, 6.292], [5.871, -0.079, 7.654], [5.887, 1.942, 9.139], [3.817, 1.986, 10.631], [3.93, 3.922, 0.748], [5.875, 3.884, 2.091], [5.887, 5.869, 3.462], [3.905, 5.884, 4.881], [3.896, 3.893, 6.264], [5.904, 3.996, 7.625], [5.881, 5.898, 9.124], [3.926, 5.854, 10.584]]}}, "second_layer": {"material": "Si0.5625Ge0.4375", "cell": "one special quasirandom structure of 32 atoms", "unstrained_a_by_Vegards_law_A": 5.527, "mean_strain_in_plane_percent": 0.25, "strain_along_growth_axis_percent": -0.34, "mean_tensile_stress_in_plane_GPa": 0.5, "mean_bond_lengths_A": {"Ge–Ge": 2.44, "Si–Ge": 2.399, "Si–Si": 2.361}, "band_gap_eV": {"HSE06": 0.999, "HSE06 with spin–orbit coupling": 0.955}, "HSE06_valleys_above_conduction_edge_eV": {"Δ": [0.08, 0.08, 0.0], "X": [0.19, 0.2, 0.14], "L": [0.54, 0.54, 0.55, 0.53], "Γ": [1.64]}, "splitting_of_top_two_valence_bands_from_its_parents_under_this_strain_eV": 0.023, "small_cells_own_highest_level_above_the_valence_edge_eV": -0.005, "structure_before_relaxing": {"cell_A": [[7.836, 0.0, 0.0], [0.0, 7.836, 0.0], [0.0, 0.0, 11.028]], "symbols": ["Si", "Si", "Ge", "Si", "Si", "Si", "Ge", "Si", "Ge", "Si", "Si", "Si", "Ge", "Ge", "Si", "Ge", "Si", "Si", "Si", "Si", "Si", "Ge", "Si", "Ge", "Ge", "Ge", "Si", "Ge", "Ge", "Ge", "Si", "Ge"], "positions_A": [[0.0, 0.0, 0.689], [1.959, 0.0, 2.068], [1.959, 1.959, 3.446], [0.0, 1.959, 4.825], [0.0, 0.0, 6.203], [1.959, 0.0, 7.582], [1.959, 1.959, 8.96], [0.0, 1.959, 10.339], [0.0, 3.918, 0.689], [1.959, 3.918, 2.068], [1.959, 5.877, 3.446], [0.0, 5.877, 4.825], [0.0, 3.918, 6.203], [1.959, 3.918, 7.582], [1.959, 5.877, 8.96], [0.0, 5.877, 10.339], [3.918, 0.0, 0.689], [5.877, 0.0, 2.068], [5.877, 1.959, 3.446], [3.918, 1.959, 4.825], [3.918, 0.0, 6.203], [5.877, 0.0, 7.582], [5.877, 1.959, 8.96], [3.918, 1.959, 10.339], [3.918, 3.918, 0.689], [5.877, 3.918, 2.068], [5.877, 5.877, 3.446], [3.918, 5.877, 4.825], [3.918, 3.918, 6.203], [5.877, 3.918, 7.582], [5.877, 5.877, 8.96], [3.918, 5.877, 10.339]]}, "structure_after_relaxing": {"cell_A": [[7.836, 0.0, 0.0], [0.0, 7.836, 0.0], [0.0, 0.0, 11.016]], "symbols": ["Si", "Si", "Ge", "Si", "Si", "Si", "Ge", "Si", "Ge", "Si", "Si", "Si", "Ge", "Ge", "Si", "Ge", "Si", "Si", "Si", "Si", "Si", "Ge", "Si", "Ge", "Ge", "Ge", "Si", "Ge", "Ge", "Ge", "Si", "Ge"], "positions_A": [[-0.007, 0.02, 0.712], [1.951, -0.017, 2.043], [1.959, 1.943, 3.442], [-0.016, 1.922, 4.815], [0.021, -0.006, 6.171], [1.952, -0.016, 7.53], [1.929, 1.914, 8.951], [-0.018, 1.922, 10.345], [0.021, 3.896, 0.687], [1.95, 3.935, 2.095], [1.93, 5.893, 3.414], [0.003, 5.915, 4.788], [-0.008, 3.926, 6.142], [1.95, 3.937, 7.584], [1.958, 5.922, 8.923], [0.003, 5.916, 10.314], [3.924, -0.008, 0.739], [5.884, 0.002, 2.07], [5.878, 1.913, 3.471], [3.935, 1.921, 4.817], [3.898, 0.02, 6.198], [5.885, 0.004, 7.557], [5.906, 1.942, 8.978], [3.937, 1.922, 10.346], [3.897, 3.927, 0.715], [5.886, 3.914, 2.128], [5.905, 5.921, 3.443], [3.914, 5.915, 4.788], [3.926, 3.895, 6.172], [5.886, 3.914, 7.614], [5.878, 5.893, 8.95], [3.915, 5.917, 10.315]]}}, "superlattice_before_relaxing": {"cell_A": [[7.836, 0.0, 0.0], [0.0, 7.836, 0.0], [0.0, 0.0, 33.4]], "symbols": ["Si", "Si", "Si", "Ge", "Ge", "Ge", "Si", "Ge", "Si", "Ge", "Ge", "Ge", "Si", "Ge", "Ge", "Ge", "Ge", "Si", "Si", "Si", "Ge", "Si", "Sn", "Ge", "Si", "Si", "Ge", "Ge", "Ge", "Ge", "Ge", "Ge", "Si", "Si", "Si", "Ge", "Si", "Ge", "Ge", "Ge", "Ge", "Si", "Si", "Si", "Si", "Si", "Ge", "Ge", "Si", "Si", "Ge", "Si", "Si", "Si", "Ge", "Si", "Ge", "Si", "Si", "Si", "Ge", "Ge", "Si", "Ge", "Si", "Si", "Si", "Si", "Si", "Ge", "Si", "Ge", "Ge", "Ge", "Si", "Ge", "Ge", "Ge", "Si", "Ge", "Si", "Si", "Ge", "Si", "Ge", "Si", "Si", "Si", "Si", "Si", "Si", "Si", "Ge", "Ge", "Si", "Ge"], "positions_A": [[0.015, 0.003, 0.779], [1.933, 0.018, 2.14], [1.975, 1.94, 3.509], [7.83, 1.979, 4.881], [7.828, 7.831, 6.316], [1.962, 0.033, 7.765], [1.95, 1.967, 9.178], [0.102, 1.954, 10.662], [7.826, 3.917, 0.753], [1.963, 3.906, 2.115], [1.952, 5.903, 3.483], [0.017, 5.852, 4.909], [0.02, 3.918, 6.287], [1.931, 3.882, 7.734], [1.954, 5.867, 9.162], [7.828, 5.884, 10.614], [3.902, 7.834, 0.774], [5.902, 0.033, 2.119], [5.86, 1.965, 3.484], [3.924, 1.95, 4.853], [3.925, 0.022, 6.292], [5.871, 7.757, 7.654], [5.887, 1.942, 9.139], [3.817, 1.986, 10.631], [3.93, 3.922, 0.748], [5.875, 3.884, 2.091], [5.887, 5.869, 3.462], [3.905, 5.884, 4.881], [3.896, 3.893, 6.264], [5.904, 3.996, 7.625], [5.881, 5.898, 9.124], [3.926, 5.854, 10.584], [0.015, 0.003, 12.029], [1.933, 0.018, 13.391], [1.975, 1.94, 14.76], [7.83, 1.979, 16.132], [7.826, 3.917, 12.004], [1.963, 3.906, 13.366], [1.952, 5.903, 14.734], [0.017, 5.852, 16.16], [3.902, 7.834, 12.024], [5.902, 0.033, 13.369], [5.86, 1.965, 14.735], [3.924, 1.95, 16.104], [3.93, 3.922, 11.998], [5.875, 3.884, 13.342], [5.887, 5.869, 14.713], [3.905, 5.884, 16.131], [7.829, 0.02, 17.588], [1.951, 7.819, 18.918], [1.959, 1.943, 20.318], [7.82, 1.922, 21.691], [0.021, 7.83, 23.047], [1.952, 7.82, 24.406], [1.929, 1.914, 25.827], [7.818, 1.922, 27.221], [0.021, 3.896, 17.563], [1.95, 3.935, 18.971], [1.93, 5.893, 20.29], [0.003, 5.915, 21.663], [7.828, 3.926, 23.018], [1.95, 3.937, 24.46], [1.958, 5.922, 25.799], [0.003, 5.916, 27.19], [3.924, 7.828, 17.615], [5.884, 0.002, 18.946], [5.878, 1.913, 20.347], [3.935, 1.921, 21.693], [3.898, 0.02, 23.074], [5.885, 0.004, 24.433], [5.906, 1.942, 25.854], [3.937, 1.922, 27.222], [3.897, 3.927, 17.591], [5.886, 3.914, 19.004], [5.905, 5.921, 20.319], [3.914, 5.915, 21.664], [3.926, 3.895, 23.048], [5.886, 3.914, 24.49], [5.878, 5.893, 25.826], [3.915, 5.917, 27.19], [7.829, 0.02, 28.605], [1.951, 7.819, 29.935], [1.959, 1.943, 31.334], [7.82, 1.922, 32.707], [0.021, 3.896, 28.579], [1.95, 3.935, 29.987], [1.93, 5.893, 31.307], [0.003, 5.915, 32.68], [3.924, 7.828, 28.631], [5.884, 0.002, 29.962], [5.878, 1.913, 31.363], [3.935, 1.921, 32.709], [3.897, 3.927, 28.607], [5.886, 3.914, 30.02], [5.905, 5.921, 31.335], [3.914, 5.915, 32.68]]}, "superlattice_after_relaxing": {"cell_A": [[7.836, 0.0, 0.0], [0.0, 7.836, 0.0], [0.0, 0.0, 33.4]], "symbols": ["Si", "Si", "Si", "Ge", "Ge", "Ge", "Si", "Ge", "Si", "Ge", "Ge", "Ge", "Si", "Ge", "Ge", "Ge", "Ge", "Si", "Si", "Si", "Ge", "Si", "Sn", "Ge", "Si", "Si", "Ge", "Ge", "Ge", "Ge", "Ge", "Ge", "Si", "Si", "Si", "Ge", "Si", "Ge", "Ge", "Ge", "Ge", "Si", "Si", "Si", "Si", "Si", "Ge", "Ge", "Si", "Si", "Ge", "Si", "Si", "Si", "Ge", "Si", "Ge", "Si", "Si", "Si", "Ge", "Ge", "Si", "Ge", "Si", "Si", "Si", "Si", "Si", "Ge", "Si", "Ge", "Ge", "Ge", "Si", "Ge", "Ge", "Ge", "Si", "Ge", "Si", "Si", "Ge", "Si", "Ge", "Si", "Si", "Si", "Si", "Si", "Si", "Si", "Ge", "Ge", "Si", "Ge"], "positions_A": [[-0.005, 0.017, 0.717], [1.928, 0.047, 2.077], [1.971, 1.938, 3.481], [7.83, 1.981, 4.86], [7.832, 7.826, 6.292], [1.962, 0.034, 7.755], [1.948, 1.97, 9.173], [0.103, 1.957, 10.668], [7.804, 3.902, 0.679], [1.961, 3.868, 2.037], [1.951, 5.897, 3.398], [0.031, 5.849, 4.868], [0.025, 3.921, 6.263], [1.929, 3.881, 7.72], [1.953, 5.865, 9.156], [7.826, 5.883, 10.616], [3.922, 7.871, 0.737], [5.907, 0.026, 2.099], [5.864, 1.965, 3.455], [3.923, 1.95, 4.824], [3.92, 0.019, 6.266], [5.871, 7.754, 7.634], [5.887, 1.943, 9.129], [3.814, 1.991, 10.632], [3.952, 3.885, 0.686], [5.877, 3.887, 2.059], [5.887, 5.865, 3.439], [3.89, 5.881, 4.838], [3.891, 3.894, 6.237], [5.904, 3.998, 7.602], [5.88, 5.896, 9.114], [3.926, 5.849, 10.582], [0.018, 0.001, 12.038], [1.939, 0.007, 13.406], [1.982, 1.929, 14.77], [7.834, 1.93, 16.134], [7.828, 3.92, 12.022], [1.963, 3.917, 13.402], [1.955, 5.913, 14.801], [-0.021, 5.904, 16.202], [3.898, 7.831, 12.021], [5.896, 0.036, 13.367], [5.854, 1.955, 14.752], [3.92, 1.927, 16.136], [3.926, 3.925, 12.014], [5.873, 3.882, 13.361], [5.882, 5.881, 14.718], [3.94, 5.91, 16.19], [7.822, 0.018, 17.581], [1.961, 7.827, 18.892], [1.961, 1.941, 20.313], [7.823, 1.921, 21.692], [0.023, 7.825, 23.043], [1.952, 7.817, 24.411], [1.928, 1.911, 25.841], [7.82, 1.917, 27.244], [0.015, 3.899, 17.579], [1.964, 3.927, 18.956], [1.943, 5.895, 20.268], [0.003, 5.917, 21.639], [7.829, 3.931, 23.016], [1.95, 3.939, 24.469], [1.959, 5.924, 25.812], [0.006, 5.922, 27.209], [3.932, 7.873, 17.564], [5.876, 0.022, 18.932], [5.877, 1.911, 20.358], [3.933, 1.918, 21.698], [3.898, 0.019, 23.079], [5.887, 0.002, 24.44], [5.907, 1.939, 25.871], [3.936, 1.92, 27.249], [3.904, 3.881, 17.55], [5.873, 3.897, 19.0], [5.894, 5.924, 20.296], [3.916, 5.918, 21.661], [3.927, 3.896, 23.052], [5.888, 3.916, 24.501], [5.878, 5.896, 25.843], [3.913, 5.921, 27.213], [7.832, 0.018, 28.64], [1.95, 7.816, 29.987], [1.955, 1.956, 31.375], [7.806, 1.948, 32.746], [0.025, 3.899, 28.593], [1.943, 3.94, 30.016], [1.92, 5.883, 31.362], [-0.001, 5.889, 32.763], [3.922, 7.825, 28.67], [5.887, -0.004, 30.003], [5.882, 1.926, 31.377], [3.95, 1.97, 32.726], [3.893, 3.933, 28.635], [5.893, 3.923, 30.035], [5.914, 5.911, 31.382], [3.918, 5.866, 32.722]]}, "run_times": ["r²SCAN+rVV10 relaxation of a strained layer in VASP, 2 runs (32 atoms): 1,161 to 1,330 s each on 16 vCPUs (AMD EPYC, Intel Xeon).", "r²SCAN and HSE06 levels of a strained layer in VASP, 2 runs (32 atoms): 1,270 to 2,447 s each on 16 vCPUs (AMD EPYC).", "r²SCAN levels of a strained layer, without and with spin–orbit coupling, in VASP, 2 runs (32 atoms): 476 to 832 s each on 16 vCPUs (AMD EPYC, Intel Xeon).", "r²SCAN relaxation of the superlattice in VASP (96 atoms): 565 s on 60 vCPUs (AMD EPYC)."]}